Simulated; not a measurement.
{"formula": "Mg2TeSe", "space_group": "P3m1", "property": "point defect", "of": {"defect": "Se on Te's site"}, "method": {"name": "r²SCAN+rVV10 supercell at one k-point, searched from several starting structures in PBEsol, corrected for its size, and set against HSE06's band edges", "program": "VASP 6.6.1, with our DFT code for the band edges and the permittivity, and pydefect 0.10.1 for the correction"}, "notes": ["Charges from +2 to −2 were calculated, in a supercell of 48 atoms whose images lie 11.3 Å apart. There, at one mean-value k-point, away from Γ, VASP relaxed 15 defect structures with PBEsol, and then, with r²SCAN+rVV10, the best at each charge that the defect held. A relaxation stops, often at its first step in the second functional, once it is predicted to gain under 4 meV more in the first or 8 meV in the second, and that gain is counted. One that runs out of steps may have up to 50 meV left. The size correction (after Kumagai and Oba) uses a static permittivity of 7.0 to 7.5 by axis.", "An electron that might trap itself beside it wasn't sought. Only the nearest neighbours are listed, so longer bonds may be left out.", "The remaining notes are on the crystal's structure and ground state.", "The gap in r²SCAN+rVV10 is typically 20 to 30% too narrow, by our tests.", "With spin–orbit coupling a gap in r²SCAN+rVV10 is usually too narrow, so it needn't be nearer the real one than the gap without."], "caution": "Some of these results are doubtful; see the notes after them.", "values": {"stable_charges": null, "transition_levels": null, "formation_energy_with_fermi_level_at_valence_band_top_eV": null, "formation_energy_with_fermi_level_in_mid_gap_eV": null}, "structure": {"cell": {"a": 4.38, "c": 7.116}, "sites": [["Mg", "1a", 0, 0, 0], ["Mg", "1b", "1/3", "2/3", 0.4598], ["Te", "1a", 0, 0, 0.6073], ["Se", "1b", "1/3", "2/3", 0.0989]], "relaxed_in": "r²SCAN+rVV10", "starting_structure": "a calculated one from the Alexandria database"}, "ground_state": {"method": "r²SCAN+rVV10", "program": "our DFT code", "energy_above_hull_meV_per_atom": 35, "magnetic_order": "none"}, "notes_on_the_results": {"notes": ["The band edges are HSE06's, by our DFT code, 2.7 eV apart. Aligned by the mean electrostatic potential, HSE06's valence-band top lies 0.28 eV below r²SCAN+rVV10's, and its conduction-band bottom 0.02 eV above r²SCAN+rVV10's, whose gap is 2.36 eV with the supercell's settings. These values leave out spin–orbit coupling, which narrows the ground state's gap by 0.26 eV. Unless it is said below, a deep level stays put while those edges move, so its depth changes by that edge's shift.", "The defect's levels aren't settled, since at a charge of +2 the whole cell rearranged. Started from the same rearrangement, the perfect supercell gains nothing that matters in PBEsol, so the rearrangement is the defect's own, and reaches too far for this cell.", "The study goes on without counting those runs of the defect, so none of the numbers below is settled. That leaves no calculated state at a charge of +2, though one there may be stable. It may lie far lower, so any formation energy below may be far too high, and any charge beyond those that were calculated is a guess. As the Fermi level rises through the gap, the defect's charge goes from +1 to 0. (+1/0) lies 0.01 eV above the valence-band top and 2.65 eV below the conduction-band bottom: its hole traps itself on a pair of Te that were 4.33 Å apart, though it is at the point of spreading. That comes from the closed shell's own orbital, counted from the band edge, which avoids the self-interaction that spreads such a carrier. This level moves with that edge, so HSE06's shift is no part of its depth. In our tests a carrier that spreads this far over its neighbours came out 0.2 to 0.3 eV too deep in a cell of the usual size. This study doesn't try the perfect crystal, which may trap a hole as deeply by itself.", "At a charge of 0, it has 4 Mg at 2.57 to 2.63 Å, where Te had 4 Mg at 2.74 to 2.79 Å. At a charge of +1 the defect has the trapped hole. It is shared by two Te, which close from 4.33 to 4.07 Å and hold 31% and 24% of its orbital.", "Formation energy, not settled: 0.01 eV with the Fermi level in mid-gap (−0.01 eV at the valence-band top and 0.01 eV at the conduction-band bottom), under the conditions of growth that favour the defect most, with chemical potentials, counted from the elements at 0 K, of −0.98 eV for Se and −0.09 eV for Te, in equilibrium with solid MgSe from the Materials Project and solid MgTe from the Materials Project. Where the energy is below zero, the defect would form until it had moved the Fermi level. These energies put the crystal 35 meV per atom above its competing phases of other formulas, so it is taken as level with them, which narrows the chemical potentials' range or fixes them.", "At a charge of +2 at least one starting structure didn't settle, or rearranged the whole cell, and is left out.", "These further numbers aren't settled. A state at a charge of +2 isn't counted, since the whole cell rearranged. If it is counted, then by r²SCAN+rVV10's own states, at +2 and 0, without the trapped one, the uncounted state at a charge of +2 misses being stable by 1.54 eV. The distortion that traps the hole costs 0.32 eV, so that its light would peak at 2.33 eV.", "The remaining notes are on the crystal's structure and ground state.", "Another structure of this formula, one from Alexandria in space group I-42d, lies 12 meV per atom below the crystal."], "on_the_method": {"known_error": "This sort of defect wasn't checked systematically, but donors' levels deeper than 0.1 eV were 0.4 eV from measured ones on average, and anion vacancies' 0.6 eV; formation energies were 0.5 eV off for Schottky and Frenkel pairs, nearly all in halides, and a like calculation of neutral oxygen vacancies was 0.8 eV off."}}, "run_times": {"this_property": ["Our DFT code, r²SCAN single point, 2 runs (4 atoms): 6 s (108 k-points) and 11 s (450 k-points) on 4 vCPUs (AMD EPYC).", "Our DFT code, r²SCAN single point with band energies, 2 runs (4 atoms, 108 k-points): 6 s (bands at 7 k-points) and 11 s (bands at 68 k-points) on 4 vCPUs (AMD EPYC).", "Our DFT code, HSE06 single point (4 atoms, 108 k-points): 12 s on 16 vCPUs (AMD EPYC).", "Our DFT code, r²SCAN single point with band energies (4 atoms, 196 k-points, bands at 4 k-points): 8 s on 4 vCPUs (Intel Xeon).", "Our DFT code, r²SCAN DFPT Γ-point phonons, permittivity and Born charges with their ground state (4 atoms, 144 k-points, further k-points of its own for the field's response): 42 s on 4 vCPUs (AMD EPYC).", "pydefect, finite-size charge corrections, 17 runs: 2 to 4 s each on 4 vCPUs, summing to 37 s.", "Its runs, timed or not, include those on the perfect crystal, and any on an element, but not those behind its hull of competing phases."]}}